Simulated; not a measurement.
{"formula": "Cs2NaAsCl6", "space_group": "Fm-3m", "property": "electric field gradients and quadrupole couplings", "method": {"name": "r²SCAN+rVV10", "program": "dft", "known_error": "In our tests on 74 crystals, 83 quadrupole couplings of various elements lay typically 10% from the measured ones, and within 25% four times in five, though small ones can be far off."}, "notes": ["The gradients are for atoms at rest. Vzz is the tensor's principal value of largest size. A coupling is the size of eQVzz/h, for the isotope's tabulated quadrupole moment Q (Stone, IAEA, INDC(NDS)-0833, 2021).", "The remaining notes are on the crystal's structure and ground state.", "The gap of a halide in r²SCAN+rVV10 is typically 25 to 35% too narrow, by our tests."], "values": {"sites": {"Cs": {"Vzz_1e21_V_per_m2": 0.0}, "Na": {"Vzz_1e21_V_per_m2": 0.0}, "As": {"Vzz_1e21_V_per_m2": 0.0}, "Cl": {"Vzz_1e21_V_per_m2": 13.5, "asymmetry": 0.0, "Vzz_axis": "along ⟨100⟩ (along its bonds to As and Na)", "isotope": "35Cl", "quadrupole_coupling_size_MHz": 26.8, "highest_NQR_line_MHz": 13.4}}}, "structure": {"cell": {"a": 10.423}, "sites": [["Cs", "8c", 0.25, 0.25, 0.25], ["Na", "4a", 0, 0, 0], ["As", "4b", 0.5, 0.5, 0.5], ["Cl", "24e", 0.2608, 0, 0]], "relaxed_in": "r²SCAN+rVV10", "starting_structure": "a calculated one from the Open Quantum Materials Database"}, "ground_state": {"method": "r²SCAN+rVV10", "program": "dft", "energy_above_hull_meV_per_atom": 11, "magnetic_order": "none"}, "notes_on_the_results": {"notes": ["Among the atoms of Cl, Vzz lies along 3 different directions.", "By Löwdin's projections, Cl's p orbital along the axis of Vzz holds 1.66 electrons, and the two across it 1.89 each on average. These counts move charge from anions to cations, so they compare only between sites with like neighbours, and to about 0.03 electron. In our tests such counts followed large changes of a gradient, but not always those of about 10%."]}, "run_times": {"this_property": ["r²SCAN+rVV10 single point with electric field gradients (10 atoms, 5×5×5 k-mesh): 8 s on 4 vCPUs (Intel Xeon).", "r²SCAN+rVV10 single point (10 atoms, 5×5×5 k-mesh): 13 s on 4 vCPUs (Intel Xeon).", "Together these used 84 vCPU-seconds."]}}